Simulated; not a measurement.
{"material": "P4/mcc TaTe₄(100) on Fm-3m HfN(100)", "family": "joints between two conductors", "design": {"substrate": "HfN", "film": "TaTe4", "fit": 1}, "method": "One abrupt interface between two stoichiometric slabs in vacuum, at 0 K, with the film strained to the substrate. Indices are on the axes of each space group's standard setting. Each crystal was relaxed beforehand in r²SCAN+rVV10 in VASP. The learned potential PET-MAD ranked its faces and endings, and with D3 chose the arrangement, and but for magnetic metals and some other magnets set the film's thinning and inner displacements and each slab's far face, which DFT holds as they are. r²SCAN+rVV10 in our DFT code (PAW, 480 eV, dipole correction) relaxed up to 6 Å on each side of the interface, and the same atoms of each slab alone, for up to three pairs of endings. The values are those of the pair with the highest work of separation less the cost of its two cuts, which is the potential's less what the bare slabs gain in DFT.", "check_against_measurements": {"summary": "The works were compared with published values for 30 pairs. The 6 pairs of solid elements, whose values rest on estimated surface energies, were 0.27 J/m² off (root mean square), but the 24 of a metal on a carbide, nitride or boride, mostly measured as liquid drops and then raised by 28% (the median by which the solid metals' calculated surface energies exceed their liquids' measured surface tensions), were 1.3 J/m² too high on average, and their differences hardly beat predicting none (1.15 against 1.26 J/m²). The work functions of 41 faces, nearly all of elements, were 0.31 eV off, and 0.11 eV too low on average. Works between other compounds, and the distance, are unchecked. About a fifth of the library was added after this comparison: most of its magnets, ordered alloys and semimetals, every crystal of over 24 atoms, and those with Pr, Nd or a noble gas.", "properties": {"work of separation": {"bar": "missed, with an error in a change of 1.18 J/m², against a bar of 0.45 and 1.44 for predicting no change", "least_change_taken_as_resolved": "1.45 J/m²"}, "contact potential": {"bar": "missed, with an error in a change of 0.41 eV, against a bar of 0.30 and 0.82 for predicting no change", "least_change_taken_as_resolved": "0.45 eV"}}}, "warnings": ["Nothing tests how far the two crystals would react in time, or whether this interface could be grown. Other faces, endings or oxygen contents can give very different values."], "substrate": {"formula": "HfN", "space_group": "Fm-3m", "lattice_lengths_A": [4.514, 4.514, 4.514], "face": "(100)", "cells_in_the_ending": 1, "outer_planes_before_relaxing": "HfN, HfN at 2.3 Å", "on_the_relaxed_bare_face": "each element's outermost atom lies at a depth of 0.0 Å for N and 0.2 Å for Hf", "bare_work_function_eV": 2.15}, "film": {"formula": "TaTe4", "space_group": "P4/mcc", "lattice_lengths_A": [6.552, 6.552, 6.866], "face": "(100)", "cells_in_the_ending": 1, "outer_planes_before_relaxing": "Te₂, Te₂ at 1.2 Å, Ta₂ at 2.1 Å", "on_the_relaxed_bare_face": "each element's outermost atom lies at a depth of 0.0 Å for Te and 2.2 Å for Ta", "note": "The lattice lengths are the unstrained crystal's, and the bare levels the strained film's.", "bare_work_function_eV": 4.83}, "fit": "2 cells of TaTe₄(100) on 9 of HfN(100), with [01-1] along [011], in 91.7 Å² and 148 atoms; the film is strained by +3.4% and −1.4% in the plane and −0.6% along its normal", "values": {"work_of_separation_J_per_m2": 1.34, "shortest_distance_across_A": 2.79, "contact_potential_eV": 2.68}, "standard_errors": {}, "definitions": {"work_of_separation_J_per_m2": "The energy to part the interface into two relaxed slabs, with the film still strained.", "shortest_distance_across_A": "The shortest distance between an atom of the substrate and one of the film.", "contact_potential_eV": "The film's work function less the substrate's, on the bare faces that join."}, "search": ["the learned potential PET-MAD, with D3's dispersion, relaxed 32 placings, and has a work of separation of 1.06 J/m² for this one", "HfN ends, before relaxing and in one cell of its face, in HfN, HfN at 2.3 Å", "TaTe₄ ends, before relaxing and in one cell of its face, in Te₂, Te₂ at 1.2 Å, Ta₂ at 2.1 Å"], "other_endings": [], "bonding": "shortest distance across 2.79 Å (Te–N, the film's atom first); contacts within 1.17 times their covalent radii and 0.7 Å of both atoms' shortest: Te–Hf 7.6 per nm² at 2.82–3.56 Å", "structure": {"cell_A": [[9.576, 0.0, 0.0], [0.0, 9.576, 0.0], [0.0, 0.0, 38.4]], "symbols": "Hf N Hf N Hf N Hf N Hf N Hf N Hf N Hf N Hf N Hf N Hf N Hf N Hf N Hf N Hf N Hf N Hf N Hf N Hf N Hf N Hf N Hf N Hf N Hf N Hf N Hf N Hf N Hf N Hf N Hf N Hf N Hf N Hf N Hf N Hf N Hf N Hf N Hf N Hf N Hf N Hf N Hf N Hf N Hf N Hf N Hf N Hf N Hf N Hf N Hf N Hf N Hf N Hf N Hf N Te Te Te Te Ta Ta Te Te Te Te Te Te Te Te Ta Ta Te Te Te Te Te Te Te Te Ta Ta Te Te Te Te Te Te Te Te Ta Ta Te Te Te Te", "substrate_atoms": 108, "positions_from_the_learned_potential_A": [[1.6, 1.6, 6.97], [0.01, 9.58, 6.77], [0.0, 9.57, 9.13], [1.6, 1.6, 9.11], [1.6, 1.6, 11.38], [0.0, 0.0, 11.38], [9.57, 0.0, 13.66], [1.6, 1.6, 13.6], [1.6, 1.6, 15.86], [9.57, 0.0, 15.97], [9.58, 0.0, 18.1], [1.58, 1.58, 18.09], [1.6, 4.79, 6.97], [0.01, 3.19, 6.77], [0.0, 3.19, 9.13], [1.6, 4.79, 9.11], [1.6, 4.79, 11.38], [0.0, 3.19, 11.38], [9.58, 3.19, 13.65], [1.6, 4.79, 13.6], [1.58, 4.79, 15.85], [0.01, 3.19, 16.0], [0.02, 3.18, 18.23], [1.58, 4.84, 18.05], [1.6, 7.98, 6.97], [0.01, 6.38, 6.77], [0.0, 6.38, 9.13], [1.6, 7.98, 9.11], [1.6, 7.98, 11.38], [0.0, 6.38, 11.38], [0.0, 6.39, 13.65], [1.6, 7.98, 13.61], [1.59, 7.98, 15.87], [9.57, 6.39, 15.98], [9.56, 6.38, 18.2], [1.58, 7.96, 18.16], [4.79, 1.6, 6.97], [3.2, 9.58, 6.77], [3.19, 9.57, 9.13], [4.79, 1.6, 9.11], [4.79, 1.6, 11.38], [3.19, 0.0, 11.38], [3.19, 0.0, 13.65], [4.79, 1.6, 13.61], [4.78, 1.59, 15.88], [3.19, 9.57, 15.94], [3.19, 0.0, 18.15], [4.81, 1.62, 18.14], [4.79, 4.79, 6.97], [3.2, 3.19, 6.77], [3.19, 3.19, 9.13], [4.79, 4.79, 9.11], [4.79, 4.79, 11.38], [3.19, 3.19, 11.38], [3.19, 3.2, 13.66], [4.79, 4.79, 13.61], [4.79, 4.79, 15.88], [3.19, 3.2, 15.98], [3.19, 3.19, 18.16], [4.8, 4.79, 18.19], [4.79, 7.98, 6.97], [3.2, 6.38, 6.77], [3.19, 6.38, 9.13], [4.79, 7.98, 9.11], [4.79, 7.98, 11.38], [3.19, 6.38, 11.38], [3.19, 6.39, 13.66], [4.79, 7.98, 13.6], [4.79, 7.99, 15.87], [3.19, 6.39, 15.98], [3.19, 6.39, 18.12], [4.76, 7.96, 18.1], [7.98, 1.6, 6.97], [6.39, 9.58, 6.77], [6.39, 9.57, 9.13], [7.98, 1.6, 9.11], [7.98, 1.6, 11.38], [6.38, 0.0, 11.38], [6.38, 0.0, 13.66], [7.98, 1.6, 13.61], [7.98, 1.6, 15.88], [6.39, 0.0, 15.97], [6.39, 0.0, 18.15], [7.99, 1.61, 18.18], [7.98, 4.79, 6.97], [6.39, 3.19, 6.77], [6.39, 3.19, 9.13], [7.98, 4.79, 9.11], [7.98, 4.79, 11.38], [6.38, 3.19, 11.38], [6.38, 3.19, 13.66], [7.98, 4.79, 13.58], [7.98, 4.79, 15.83], [6.38, 3.19, 15.99], [6.38, 3.2, 18.15], [7.98, 4.74, 17.95], [7.98, 7.98, 6.97], [6.39, 6.38, 6.77], [6.39, 6.38, 9.13], [7.98, 7.98, 9.11], [7.98, 7.98, 11.38], [6.38, 6.38, 11.38], [6.38, 6.39, 13.66], [7.98, 7.98, 13.6], [7.97, 7.97, 15.86], [6.38, 6.38, 16.01], [6.38, 6.41, 18.23], [8.02, 7.98, 18.07], [8.98, 6.07, 31.63], [5.75, 7.63, 31.63], [2.28, 8.95, 30.51], [2.87, 4.75, 30.52], [7.36, 6.85, 29.42], [4.97, 9.25, 29.42], [0.54, 7.21, 28.57], [4.61, 6.5, 28.58], [3.04, 0.14, 27.31], [2.1, 3.99, 27.32], [9.23, 6.32, 25.19], [5.51, 7.36, 25.19], [2.19, 8.86, 24.08], [2.93, 4.79, 23.94], [7.39, 6.87, 23.06], [4.93, 9.22, 23.09], [0.54, 7.2, 22.08], [4.61, 6.47, 22.02], [3.11, 0.19, 21.0], [1.9, 3.71, 20.84], [4.19, 1.29, 31.63], [0.96, 2.84, 31.63], [7.07, 4.16, 30.51], [7.66, 9.54, 30.52], [2.58, 2.06, 29.42], [0.18, 4.46, 29.42], [5.33, 2.42, 28.57], [9.4, 1.71, 28.58], [7.83, 4.93, 27.31], [6.89, 8.78, 27.32], [4.43, 1.55, 25.2], [0.69, 2.62, 25.2], [7.03, 4.14, 23.89], [7.71, 0.05, 23.99], [2.53, 2.03, 23.08], [0.19, 4.47, 23.06], [5.26, 2.38, 22.03], [9.35, 1.7, 22.05], [8.0, 5.24, 20.69], [6.69, 8.66, 20.92]], "relaxed_positions_A": [[1.6, 1.6, 6.97], [0.01, 9.58, 6.77], [0.0, 9.57, 9.13], [1.6, 1.6, 9.11], [1.6, 1.6, 11.38], [0.0, 0.0, 11.38], [9.58, 0.0, 13.67], [1.59, 1.6, 13.58], [1.61, 1.59, 15.82], [9.57, 0.0, 15.97], [9.57, 0.0, 18.08], [1.59, 1.58, 18.05], [1.6, 4.79, 6.97], [0.01, 3.19, 6.77], [0.0, 3.19, 9.13], [1.6, 4.79, 9.11], [1.6, 4.79, 11.38], [0.0, 3.19, 11.38], [9.58, 3.19, 13.65], [1.6, 4.79, 13.58], [1.58, 4.79, 15.83], [0.01, 3.18, 15.99], [0.03, 3.19, 18.18], [1.57, 4.84, 18.03], [1.6, 7.98, 6.97], [0.01, 6.38, 6.77], [0.0, 6.38, 9.13], [1.6, 7.98, 9.11], [1.6, 7.98, 11.38], [0.0, 6.38, 11.38], [-0.0, 6.38, 13.65], [1.6, 7.98, 13.58], [1.59, 7.98, 15.82], [9.57, 6.39, 15.97], [9.54, 6.38, 18.17], [1.57, 7.96, 18.11], [4.79, 1.6, 6.97], [3.2, 9.58, 6.77], [3.19, 9.57, 9.13], [4.79, 1.6, 9.11], [4.79, 1.6, 11.38], [3.19, 0.0, 11.38], [3.19, 0.0, 13.66], [4.79, 1.6, 13.58], [4.78, 1.59, 15.83], [3.19, 9.57, 15.94], [3.19, 0.01, 18.14], [4.8, 1.62, 18.09], [4.79, 4.79, 6.97], [3.2, 3.19, 6.77], [3.19, 3.19, 9.13], [4.79, 4.79, 9.11], [4.79, 4.79, 11.38], [3.19, 3.19, 11.38], [3.19, 3.19, 13.67], [4.78, 4.79, 13.58], [4.8, 4.8, 15.84], [3.2, 3.2, 15.98], [3.19, 3.19, 18.15], [4.79, 4.8, 18.14], [4.79, 7.98, 6.97], [3.2, 6.38, 6.77], [3.19, 6.38, 9.13], [4.79, 7.98, 9.11], [4.79, 7.98, 11.38], [3.19, 6.38, 11.38], [3.19, 6.39, 13.67], [4.79, 7.98, 13.58], [4.79, 7.99, 15.83], [3.19, 6.38, 15.97], [3.19, 6.38, 18.09], [4.76, 7.97, 18.07], [7.98, 1.6, 6.97], [6.39, 9.58, 6.77], [6.39, 9.57, 9.13], [7.98, 1.6, 9.11], [7.98, 1.6, 11.38], [6.38, 0.0, 11.38], [6.38, 0.0, 13.66], [7.98, 1.59, 13.58], [7.98, 1.61, 15.83], [6.39, 0.01, 15.96], [6.38, -0.0, 18.14], [7.99, 1.61, 18.13], [7.98, 4.79, 6.97], [6.39, 3.19, 6.77], [6.39, 3.19, 9.13], [7.98, 4.79, 9.11], [7.98, 4.79, 11.38], [6.38, 3.19, 11.38], [6.38, 3.19, 13.67], [7.98, 4.79, 13.57], [7.98, 4.79, 15.81], [6.38, 3.19, 15.98], [6.39, 3.21, 18.11], [7.99, 4.73, 17.94], [7.98, 7.98, 6.97], [6.39, 6.38, 6.77], [6.39, 6.38, 9.13], [7.98, 7.98, 9.11], [7.98, 7.98, 11.38], [6.38, 6.38, 11.38], [6.38, 6.38, 13.65], [7.98, 7.98, 13.58], [7.97, 7.96, 15.83], [6.38, 6.39, 16.0], [6.39, 6.42, 18.25], [8.01, 7.99, 18.04], [8.99, 6.05, 31.76], [5.76, 7.61, 31.76], [2.29, 8.93, 30.65], [2.88, 4.73, 30.65], [7.38, 6.83, 29.55], [4.98, 9.23, 29.56], [0.55, 7.19, 28.71], [4.62, 6.47, 28.71], [3.06, 0.12, 27.45], [2.12, 3.97, 27.45], [9.14, 6.21, 25.15], [5.48, 7.42, 25.23], [2.19, 8.83, 24.1], [3.03, 4.71, 24.0], [7.24, 7.06, 23.05], [4.88, 9.29, 23.07], [0.49, 7.11, 22.22], [4.61, 6.51, 22.07], [3.04, 0.11, 20.96], [1.95, 3.68, 20.82], [4.2, 1.27, 31.76], [0.98, 2.82, 31.76], [7.08, 4.14, 30.65], [7.67, 9.52, 30.65], [2.59, 2.04, 29.55], [0.2, 4.44, 29.56], [5.34, 2.4, 28.71], [9.41, 1.69, 28.71], [7.84, 4.91, 27.45], [6.9, 8.76, 27.45], [4.43, 1.52, 25.24], [0.78, 2.53, 25.28], [7.19, 4.26, 23.86], [7.67, 0.1, 24.04], [2.6, 1.94, 23.06], [0.43, 4.25, 23.13], [5.3, 2.42, 22.09], [9.39, 1.66, 22.14], [7.94, 5.39, 20.65], [6.7, 8.78, 20.88]], "largest_force_eV_per_A": 0.051}, "run_times": ["structure search with the learned potential PET-MAD and D3 (148 atoms): 134 s on 16 vCPUs (Intel Xeon).", "r²SCAN+rVV10 relaxation of a slab in our DFT code, 3 runs (40 to 148 atoms): 58 to 738 s each on 16 vCPUs (AMD EPYC).", "r²SCAN+rVV10 single point of a slab in our DFT code, 3 runs (40 to 148 atoms): 81 to 587 s each on 16 vCPUs (AMD EPYC, Intel Xeon)."]}